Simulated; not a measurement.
{"series": "Core levels after adsorption of EtNH2 on bare silicides and aluminides", "what_changes": "the compound", "about": "These values are gathered from the members' own records, and the series may have further members that aren't given here. A pair of members is compared in the methods that have both. The methods disagree on it if two put it in opposite orders, each by more than any stated margin, and it's otherwise too close to tell if one is within that margin. Signs are counted likewise. A percentage is null where the mean size is within the margin. Agreement between methods doesn't show that they're right.", "quantities": [{"quantity": "N 1s binding energy from the Fermi level, in eV", "methods_and_checks": ["Plane-wave PAW DFT in VASP 6.6.1, as the difference of total energies with and without a core hole, corrected on a surface for the hole's periodic images. Each functional takes the same structure, which r²SCAN+rVV10 in our DFT code relaxed, mostly from a learned potential's proposal. Each element's binding energies are tied to one measured line, so the functionals' agreement on their size shows little, and it's their changes between members that test them. The runs have a frozen core, and on our test molecules r²SCAN's 2p shifts of Al, Si, P and S were on average 6 to 7% larger than all-electron PySCF's, by up to 0.6 eV, and some metals' were off by as large a share or more. A small shift whose initial- and final-state parts nearly cancel can be off by a larger one. A member with unlike atoms of an element gives the sort that its note names. Unless the quantity names an element, that atom can be of another element from one member to the next, as the one that binds comes first. Outside metals each face has its own zero, its vacuum level, so a change of binding energy between faces includes that of their potentials, and spectra wouldn't show it as it stands. Members can differ in their site and coverage, and their own records have the known errors."], "members": [{"member": "bare NiAl(110)", "note": "1s of N in EtNH2, bonded to 2 H and C, and to Al of the surface; its sort is unchecked against measurements", "r²SCAN": 400.25, "RPBE": 400.24, "PBEsol": 400.23}, {"member": "bare RuAl(110)", "note": "1s of N in EtNH2, bonded to 2 H and C, and to Ru of the surface; its sort is unchecked against measurements", "r²SCAN": 399.99, "RPBE": 400.0, "PBEsol": 400.03}], "agreement": {"margin": 0.1, "all methods": {"on_each_member's_sign": {"agree": 2, "disagree": 0}, "on_each_pair's_order": {"agree": 1, "disagree": 0}}, "RPBE against r²SCAN": {"on_each_member's_sign": {"agree": 2, "disagree": 0}, "on_each_pair's_order": {"agree": 1, "disagree": 0}, "mean_difference": 0.0, "mean_absolute_difference_as_percent_of_the_mean_size": 0.0, "mean_absolute_difference_in_changes_between_members_as_percent_of_their_mean_size": 7.7}, "PBEsol against r²SCAN": {"on_each_member's_sign": {"agree": 2, "disagree": 0}, "on_each_pair's_order": {"agree": 1, "disagree": 0}, "mean_difference": 0.01, "mean_absolute_difference_as_percent_of_the_mean_size": 0.0, "mean_absolute_difference_in_changes_between_members_as_percent_of_their_mean_size": 23.1}}}, {"quantity": "shift from free EtNH2's N bonded to 2 H and C, in eV", "methods_and_checks": ["Plane-wave PAW DFT in VASP 6.6.1, as the difference of total energies with and without a core hole, corrected on a surface for the hole's periodic images. Each functional takes the same structure, which r²SCAN+rVV10 in our DFT code relaxed, mostly from a learned potential's proposal. Each element's binding energies are tied to one measured line, so the functionals' agreement on their size shows little, and it's their changes between members that test them. The runs have a frozen core, and on our test molecules r²SCAN's 2p shifts of Al, Si, P and S were on average 6 to 7% larger than all-electron PySCF's, by up to 0.6 eV, and some metals' were off by as large a share or more. A small shift whose initial- and final-state parts nearly cancel can be off by a larger one. A member with unlike atoms of an element gives the sort that its note names. Unless the quantity names an element, that atom can be of another element from one member to the next, as the one that binds comes first. Outside metals each face has its own zero, its vacuum level, so a change of binding energy between faces includes that of their potentials, and spectra wouldn't show it as it stands. Members can differ in their site and coverage, and their own records have the known errors."], "members": [{"member": "bare NiAl(110)", "note": "1s of N in EtNH2, bonded to 2 H and C, and to Al of the surface; counted from free EtNH2's N bonded to 2 H and C; its sort is unchecked against measurements", "r²SCAN": 0.21, "RPBE": 0.02, "PBEsol": 0.13}, {"member": "bare RuAl(110)", "note": "1s of N in EtNH2, bonded to 2 H and C, and to Ru of the surface; counted from free EtNH2's N bonded to 2 H and C; its sort is unchecked against measurements", "r²SCAN": -0.12, "RPBE": -0.25, "PBEsol": -0.08}], "agreement": {"margin": 0.1, "all methods": {"on_each_member's_sign": {"agree": 0, "disagree": 0, "too_close_to_tell": 2}, "on_each_pair's_order": {"agree": 1, "disagree": 0}}, "RPBE against r²SCAN": {"on_each_member's_sign": {"agree": 1, "disagree": 0, "too_close_to_tell": 1}, "on_each_pair's_order": {"agree": 1, "disagree": 0}, "mean_difference": -0.16, "mean_absolute_difference_as_percent_of_the_mean_size": 97.0, "mean_absolute_difference_in_changes_between_members_as_percent_of_their_mean_size": 18.2}, "PBEsol against r²SCAN": {"on_each_member's_sign": {"agree": 1, "disagree": 0, "too_close_to_tell": 1}, "on_each_pair's_order": {"agree": 1, "disagree": 0}, "mean_difference": -0.02, "mean_absolute_difference_as_percent_of_the_mean_size": 36.4, "mean_absolute_difference_in_changes_between_members_as_percent_of_their_mean_size": 36.4}}}, {"quantity": "C 1s binding energy from the Fermi level, in eV", "methods_and_checks": ["Plane-wave PAW DFT in VASP 6.6.1, as the difference of total energies with and without a core hole, corrected on a surface for the hole's periodic images. Each functional takes the same structure, which r²SCAN+rVV10 in our DFT code relaxed, mostly from a learned potential's proposal. Each element's binding energies are tied to one measured line, so the functionals' agreement on their size shows little, and it's their changes between members that test them. The runs have a frozen core, and on our test molecules r²SCAN's 2p shifts of Al, Si, P and S were on average 6 to 7% larger than all-electron PySCF's, by up to 0.6 eV, and some metals' were off by as large a share or more. A small shift whose initial- and final-state parts nearly cancel can be off by a larger one. A member with unlike atoms of an element gives the sort that its note names. Unless the quantity names an element, that atom can be of another element from one member to the next, as the one that binds comes first. Outside metals each face has its own zero, its vacuum level, so a change of binding energy between faces includes that of their potentials, and spectra wouldn't show it as it stands. Members can differ in their site and coverage, and their own records have the known errors."], "members": [{"member": "bare NiAl(110)", "note": "1s of C in EtNH2, bonded to 2 H, N and C; its own record has a doubt; its sort is unchecked against measurements. With a hole in every cell the work function is under 2 eV, so the species probably draws too many electrons.", "r²SCAN": 286.3, "RPBE": 286.29, "PBEsol": 286.26}, {"member": "bare RuAl(110)", "note": "1s of C in EtNH2, bonded to 2 H, N and C; its sort is unchecked against measurements", "r²SCAN": 286.28, "RPBE": 286.25, "PBEsol": 286.23}], "agreement": {"margin": 0.1, "all methods": {"on_each_member's_sign": {"agree": 2, "disagree": 0}, "on_each_pair's_order": {"agree": 0, "disagree": 0, "too_close_to_tell": 1}}, "RPBE against r²SCAN": {"on_each_member's_sign": {"agree": 2, "disagree": 0}, "on_each_pair's_order": {"agree": 0, "disagree": 0, "too_close_to_tell": 1}, "mean_difference": -0.02, "mean_absolute_difference_as_percent_of_the_mean_size": 0.0, "mean_absolute_difference_in_changes_between_members_as_percent_of_their_mean_size": null}, "PBEsol against r²SCAN": {"on_each_member's_sign": {"agree": 2, "disagree": 0}, "on_each_pair's_order": {"agree": 0, "disagree": 0, "too_close_to_tell": 1}, "mean_difference": -0.045, "mean_absolute_difference_as_percent_of_the_mean_size": 0.0, "mean_absolute_difference_in_changes_between_members_as_percent_of_their_mean_size": null}}}, {"quantity": "shift from free EtNH2's C bonded to 2 H, N and C, in eV", "methods_and_checks": ["Plane-wave PAW DFT in VASP 6.6.1, as the difference of total energies with and without a core hole, corrected on a surface for the hole's periodic images. Each functional takes the same structure, which r²SCAN+rVV10 in our DFT code relaxed, mostly from a learned potential's proposal. Each element's binding energies are tied to one measured line, so the functionals' agreement on their size shows little, and it's their changes between members that test them. The runs have a frozen core, and on our test molecules r²SCAN's 2p shifts of Al, Si, P and S were on average 6 to 7% larger than all-electron PySCF's, by up to 0.6 eV, and some metals' were off by as large a share or more. A small shift whose initial- and final-state parts nearly cancel can be off by a larger one. A member with unlike atoms of an element gives the sort that its note names. Unless the quantity names an element, that atom can be of another element from one member to the next, as the one that binds comes first. Outside metals each face has its own zero, its vacuum level, so a change of binding energy between faces includes that of their potentials, and spectra wouldn't show it as it stands. Members can differ in their site and coverage, and their own records have the known errors."], "members": [{"member": "bare NiAl(110)", "note": "1s of C in EtNH2, bonded to 2 H, N and C; counted from free EtNH2's C bonded to 2 H, N and C; its own record has a doubt; its sort is unchecked against measurements. With a hole in every cell the work function is under 2 eV, so the species probably draws too many electrons.", "r²SCAN": -0.39, "RPBE": -0.55, "PBEsol": -0.49}, {"member": "bare RuAl(110)", "note": "1s of C in EtNH2, bonded to 2 H, N and C; counted from free EtNH2's C bonded to 2 H, N and C; its sort is unchecked against measurements", "r²SCAN": -0.49, "RPBE": -0.63, "PBEsol": -0.53}], "agreement": {"margin": 0.1, "all methods": {"on_each_member's_sign": {"agree": 2, "disagree": 0}, "on_each_pair's_order": {"agree": 0, "disagree": 0, "too_close_to_tell": 1}}, "RPBE against r²SCAN": {"on_each_member's_sign": {"agree": 2, "disagree": 0}, "on_each_pair's_order": {"agree": 0, "disagree": 0, "too_close_to_tell": 1}, "mean_difference": -0.15, "mean_absolute_difference_as_percent_of_the_mean_size": 34.1, "mean_absolute_difference_in_changes_between_members_as_percent_of_their_mean_size": null}, "PBEsol against r²SCAN": {"on_each_member's_sign": {"agree": 2, "disagree": 0}, "on_each_pair's_order": {"agree": 0, "disagree": 0, "too_close_to_tell": 1}, "mean_difference": -0.07, "mean_absolute_difference_as_percent_of_the_mean_size": 15.9, "mean_absolute_difference_in_changes_between_members_as_percent_of_their_mean_size": null}}}, {"quantity": "shift from free EtNH2's C bonded to 3 H and C, in eV", "methods_and_checks": ["Plane-wave PAW DFT in VASP 6.6.1, as the difference of total energies with and without a core hole, corrected on a surface for the hole's periodic images. Each functional takes the same structure, which r²SCAN+rVV10 in our DFT code relaxed, mostly from a learned potential's proposal. Each element's binding energies are tied to one measured line, so the functionals' agreement on their size shows little, and it's their changes between members that test them. The runs have a frozen core, and on our test molecules r²SCAN's 2p shifts of Al, Si, P and S were on average 6 to 7% larger than all-electron PySCF's, by up to 0.6 eV, and some metals' were off by as large a share or more. A small shift whose initial- and final-state parts nearly cancel can be off by a larger one. A member with unlike atoms of an element gives the sort that its note names. Unless the quantity names an element, that atom can be of another element from one member to the next, as the one that binds comes first. Outside metals each face has its own zero, its vacuum level, so a change of binding energy between faces includes that of their potentials, and spectra wouldn't show it as it stands. Members can differ in their site and coverage, and their own records have the known errors."], "members": [{"member": "bare NiAl(110)", "note": "1s of C in EtNH2, bonded to 3 H and C; counted from free EtNH2's C bonded to 3 H and C; its own record has a doubt; its sort is unchecked against measurements. With a hole in every cell the work function is under 2 eV, so the species probably draws too many electrons.", "r²SCAN": 0.49, "RPBE": 0.18, "PBEsol": 0.34}, {"member": "bare RuAl(110)", "note": "1s of C in EtNH2, bonded to 3 H and C; counted from free EtNH2's C bonded to 3 H and C; its sort is unchecked against measurements", "r²SCAN": -0.94, "RPBE": -1.08, "PBEsol": -0.97}], "agreement": {"margin": 0.1, "all methods": {"on_each_member's_sign": {"agree": 2, "disagree": 0}, "on_each_pair's_order": {"agree": 1, "disagree": 0}}, "RPBE against r²SCAN": {"on_each_member's_sign": {"agree": 2, "disagree": 0}, "on_each_pair's_order": {"agree": 1, "disagree": 0}, "mean_difference": -0.225, "mean_absolute_difference_as_percent_of_the_mean_size": 31.5, "mean_absolute_difference_in_changes_between_members_as_percent_of_their_mean_size": 11.9}, "PBEsol against r²SCAN": {"on_each_member's_sign": {"agree": 2, "disagree": 0}, "on_each_pair's_order": {"agree": 1, "disagree": 0}, "mean_difference": -0.09, "mean_absolute_difference_as_percent_of_the_mean_size": 12.6, "mean_absolute_difference_in_changes_between_members_as_percent_of_their_mean_size": 8.4}}}, {"quantity": "shift from the substrate's own line, of a surface atom that the species has changed, in eV", "methods_and_checks": ["Plane-wave PAW DFT in VASP 6.6.1, as the difference of total energies with and without a core hole, corrected on a surface for the hole's periodic images. Each functional takes the same structure, which r²SCAN+rVV10 in our DFT code relaxed, mostly from a learned potential's proposal. Each element's binding energies are tied to one measured line, so the functionals' agreement on their size shows little, and it's their changes between members that test them. The runs have a frozen core, and on our test molecules r²SCAN's 2p shifts of Al, Si, P and S were on average 6 to 7% larger than all-electron PySCF's, by up to 0.6 eV, and some metals' were off by as large a share or more. A small shift whose initial- and final-state parts nearly cancel can be off by a larger one. A member with unlike atoms of an element gives the sort that its note names. Unless the quantity names an element, that atom can be of another element from one member to the next, as the one that binds comes first. Outside metals each face has its own zero, its vacuum level, so a change of binding energy between faces includes that of their potentials, and spectra wouldn't show it as it stands. Members can differ in their site and coverage, and their own records have the known errors."], "members": [{"member": "bare NiAl(110)", "note": "2p3/2 of surface Al bonded to 6 Ni and 2 Al, and to N of the species; its sort is unchecked against measurements", "r²SCAN": 0.31, "RPBE": 0.31, "PBEsol": 0.31}, {"member": "bare RuAl(110)", "note": "3d5/2 of surface Ru bonded to 6 Al and 4 Ru, and to N of the species; its sort is unchecked against measurements", "r²SCAN": 0.21, "RPBE": 0.18, "PBEsol": 0.2}], "agreement": {"margin": 0.1, "all methods": {"on_each_member's_sign": {"agree": 2, "disagree": 0}, "on_each_pair's_order": {"agree": 0, "disagree": 0, "too_close_to_tell": 1}}, "RPBE against r²SCAN": {"on_each_member's_sign": {"agree": 2, "disagree": 0}, "on_each_pair's_order": {"agree": 0, "disagree": 0, "too_close_to_tell": 1}, "mean_difference": -0.015, "mean_absolute_difference_as_percent_of_the_mean_size": 5.8, "mean_absolute_difference_in_changes_between_members_as_percent_of_their_mean_size": null}, "PBEsol against r²SCAN": {"on_each_member's_sign": {"agree": 2, "disagree": 0}, "on_each_pair's_order": {"agree": 0, "disagree": 0, "too_close_to_tell": 1}, "mean_difference": -0.005, "mean_absolute_difference_as_percent_of_the_mean_size": 1.9, "mean_absolute_difference_in_changes_between_members_as_percent_of_their_mean_size": null}}}]}